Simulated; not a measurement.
{"formula": "PtGeTe4", "space_group": "C2/m", "property": "plasma frequency and Fermi velocity", "method": {"name": "r²SCAN+rVV10", "program": "The DFT code and BoltzTraP2 26.3.1", "known_error": "In our tests on 28 metals, its plasma frequencies missed the measured ones by 13% in the median and were mostly too high, most of all in the magnets Fe and FeSn, at 1.7 and 2.6 times the measured."}, "notes": ["BoltzTraP2 interpolated the bands from 1864 irreducible k-points. The sums over the Fermi surface are at 300 K, without spin–orbit coupling. The plasma frequency is Drude's, unscreened. All electrons are taken to have one mean free path λ, which isn't calculated. Correlations that make electrons heavier are left out."], "values": {"plasma_frequency_eV": 4.07, "rms_fermi_velocity_1e5_m_per_s": 6.85, "resistivity_times_mean_free_path_1e-16_ohm_m2": 21.3, "lowest_plasma_frequency_eV": 3.24, "highest_plasma_frequency_eV": 4.81, "resistivity_times_mean_free_path_along_best_axis_1e-16_ohm_m2": 16.0, "resistivity_times_mean_free_path_along_worst_axis_1e-16_ohm_m2": 31.1}, "structure": {"cell": {"a": 13.043, "b": 4.066, "c": 6.903, "beta": 121.3}, "sites": [["Pt", "2a", 0, 0, 0], ["Ge", "2d", 0, 0.5, 0.5], ["Te", "4i", 0.1395, 0, 0.4593], ["Te", "4i", 0.37, 0, 0.0263]], "relaxed_in": "r²SCAN+rVV10", "starting_structure": "a calculated one from the Alexandria database"}, "ground_state": {"method": "r²SCAN+rVV10", "program": "dft", "energy_above_hull_meV_per_atom": 53, "magnetic_order": "none"}, "notes_on_the_results": {"notes": ["The plasma frequency is 4.81 eV at 12° from a, 4.01 along b and 3.24 at 12° from the normal to the ab plane, with a root mean square of 4.07. On their own k-mesh, these sums have 0.35 states per eV and atom at the Fermi level.", "The resistivity times λ is 16.0 × 10⁻¹⁶ Ω m² at 13° from a, 21.7 along b and 31.1 at 13° from the normal to the ab plane, with a harmonic mean of 21.3.", "The remaining notes are on the crystal's structure and ground state.", "The crystal's relaxation began in space group P-1 with 6 atoms in the primitive cell, and ended within 0.03 Å of the higher symmetry of space group C2/m."]}, "run_times": {"this_property": ["r²SCAN+rVV10 single point with band energies, 5 runs (6 atoms, 288 k-points): from 11 s (bands at 253 k-points) to 23 s (bands at 1,864 k-points) on 16 vCPUs (AMD EPYC), summing to 76 s.", "BoltzTraP2, band interpolation and Boltzmann transport, 3 runs (6 atoms, 4 bands): from 6 s (253 irreducible k-points) to 18 s (1,864 irreducible k-points) on 4 vCPUs (AMD EPYC), summing to 33 s.", "Together these used 22 vCPU-minutes."]}}